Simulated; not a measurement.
{"material": "amorphous SiO₂/largely crystalline HfO₂ with an oxide layer of 50% Gd and 50% Y", "family": "dipole layers between amorphous silica and largely crystalline hafnia", "design": {"dopant": "Y", "codopant": "Gd", "share": 50}, "added_cations_1e14_per_cm2": {"Gd": 3.63, "Y": 3.63}, "method": "Learned potentials made this structure. NEP89 quenched the two films, and PET-MAD relaxed them, and then, with every mass set to 25 u, melted the middle of the stack at 5000 K, held it at 3200 K for 4.5 ps, cooled it to 1400 K in 9 ps and then to 100 K, and relaxed it. r²SCAN in VASP at 420 eV (PAW, Γ point, dipole correction) then relaxed it for up to 12 steps, towards 0.12 eV/Å. Atoms tagged 0 stayed where the potentials put them, and those tagged 2 moved as one body. A threshold shift is the vacuum step of a blank, which is the same stack with a layer of HfO₂, less this stack's. The learned potential is poor for open 4f shells, so it melted Y in place of Gd, and only the DFT relaxation tells the two apart. There Gd is trivalent, with its 4f electrons held in the core, so their levels are left out of the gap. Our DFT code has no PAW file of Eu, Gd or Yb with 4f in the core, so VASP calculated these cells. The undoped ones are our DFT code's.", "check_against_measurements": "This method missed its check: for six elements, differences between mean shifts were 0.32 V off, where 0.25 was allowed and predicting no change gives 0.44. That supports a large change's direction, and not its size. The other quantities are unchecked. Measured with Gd alone, in other stacks: about −0.35 V from a cap of unknown dose, though +0.11 V without the gate's silicon overlayer (Caraveo-Frescas et al., Applied Physics Letters, 2012). Measured with Y alone, in other stacks: −0.14 V for 0.1 nm of its oxide, and −0.22 V for 0.7 nm (Zheng et al., IEEE Transactions on Electron Devices, 2022).", "limits": "There is no silicon channel, gate metal or fixed charge, and the layer was put at the interface by hand. The potentials have no explicit long-range electrostatics. PET-MAD's energies favour large dipoles more than r²SCAN's do, so it probably exaggerates differences between layers. The slab's free faces can set its gap. The melt's height is fixed by an assumed volume for each oxide, which the added thickness mostly repeats.", "note": "This is one small glass. Its step scatters from glass to glass by 0.6 to 1.2 V, depending on the layer, so only the mean of many is a prediction. A state's shares are of its weight inside VASP's PAW spheres, and another division would give other shares.", "zero_of_the_shifts": "The blank only adds HfO₂ to HfO₂, which should shift nothing, yet its vacuum step lies 0.26 ± 0.05 V from that of the stack with no layer, for an unknown cause. So the zero of these shifts is unsure by about that much, and those from the blank were mostly more negative than the measured ones.", "threshold_shift_of_all_cells_V": {"mean": -0.5, "standard_error": 0.072, "cells": 128, "mean_from_the_stack_with_no_layer": -0.236}, "r2SCAN": {"vacuum_step_hafnia_less_silica_eV": -0.056, "slab_gap_eV": 3.37, "highest_filled_state_shares": {"O": 0.9, "Si": 0.0, "Hf": 0.08, "Y": 0.01, "Gd": 0.01}, "lowest_empty_state_shares": {"O": 0.65, "Si": 0.31, "Hf": 0.0, "Y": 0.04, "Gd": 0.01}, "threshold_shift_V": -1.566, "largest_force_left_eV_per_angstrom": 0.078, "dopants": {"Gd": {"effective_coordination_number": 4.79, "oxygen_bond_angstrom": 2.258, "share_of_its_oxygens_on_Si": 0.56, "share_of_its_oxygens_on_Hf": 0.5}, "Y": {"effective_coordination_number": 5.45, "oxygen_bond_angstrom": 2.264, "share_of_its_oxygens_on_Si": 0.58, "share_of_its_oxygens_on_Hf": 0.47}}, "Si_O_Si_bridges": 39, "oxygens_on_one_Si": 17, "O_O_bonds": 0}, "structure_from_the_learned_potentials": {"cell_angstrom": [10.5, 10.5, 29.0], "elements": "O Si O Si O O O Si Si Si Si O O O O O O O Si O O O O O O O O Si Si O O O Si Si Si Si O O O O O Si O Si Si O O Si O O O Si Si Si O O Si O O O O O O O O O O Si Si O O Si O O O O Hf O Hf O Hf O O O O O O O Hf O O O O Hf O Hf Hf Hf Hf Hf O O O O O O O O Hf Hf O O O O O O O O Hf Hf O O Hf O Hf O O Hf O Hf O Hf O O Hf O Hf O Hf Hf O Hf O O O O Y Y O O O Y O Y O O O Gd O Gd O Gd Gd O", "tags": "11100011011101111000110011011101001011001111000111100000000100000100000112211211111112122112122122112222121111211122211212222222211211212212112211111111111111111111", "positions_angstrom": [[0.622, 3.95, 14.399], [0.22, 2.461, 15.017], [5.572, 3.645, 10.905], [8.991, 2.382, 6.41], [5.299, 9.043, 7.31], [9.316, 6.219, 5.324], [4.55, 8.834, 12.094], [4.649, 2.434, 11.586], [4.609, 7.704, 7.893], [0.412, 4.555, 10.645], [4.816, 3.185, 14.404], [1.809, 10.468, 10.302], [9.418, 9.768, 7.672], [0.27, 6.408, 14.607], [7.0, 5.566, 9.847], [2.477, 7.844, 10.892], [4.353, 5.294, 9.34], [3.86, 3.095, 8.198], [1.38, 1.75, 6.77], [6.755, 5.609, 5.317], [0.753, 5.363, 12.104], [4.696, 7.927, 9.477], [10.026, 8.776, 5.324], [5.055, 3.831, 6.058], [4.097, 3.221, 12.918], [8.74, 0.907, 10.095], [8.08, 2.36, 7.764], [4.163, 7.789, 10.994], [10.387, 5.205, 13.56], [9.462, 8.75, 15.264], [10.437, 7.407, 7.522], [5.05, 6.504, 14.333], [5.292, 5.45, 5.991], [2.692, 6.386, 6.342], [2.744, 1.017, 9.5], [8.342, 5.941, 8.95], [4.889, 6.314, 11.49], [9.703, 5.405, 9.772], [0.071, 2.704, 6.683], [8.96, 0.892, 5.706], [1.855, 4.466, 9.778], [1.29, 8.993, 10.804], [4.644, 9.561, 15.718], [8.263, 9.571, 14.516], [9.948, 10.167, 6.174], [8.339, 5.241, 7.51], [8.464, 3.611, 5.492], [7.922, 1.146, 8.826], [5.444, 1.128, 11.976], [8.919, 0.079, 13.458], [3.37, 2.069, 10.574], [4.161, 2.634, 6.676], [5.199, 0.071, 7.825], [8.218, 5.172, 5.89], [0.951, 0.298, 6.171], [2.693, 2.35, 6.004], [10.4, 7.28, 5.891], [2.547, 5.174, 7.435], [3.906, 0.121, 8.803], [0.051, 8.588, 9.8], [8.208, 7.57, 8.791], [5.4, 6.366, 7.358], [3.919, 6.022, 5.307], [6.625, 0.3, 8.532], [1.715, 1.569, 8.333], [1.17, 2.359, 16.389], [4.995, 1.237, 6.698], [9.597, 8.398, 8.522], [3.162, 4.442, 8.762], [3.12, 7.67, 7.236], [1.366, 6.71, 5.49], [5.529, 5.189, 10.427], [5.392, 6.111, 20.017], [1.818, 9.822, 23.688], [1.819, 6.324, 23.693], [5.85, 0.79, 17.826], [3.274, 4.909, 19.764], [1.816, 2.821, 23.689], [2.995, 8.328, 16.406], [0.238, 6.406, 20.092], [6.11, 9.5, 17.016], [10.131, 5.122, 17.374], [0.099, 2.717, 20.094], [8.158, 5.841, 19.508], [4.745, 7.643, 17.356], [4.223, 4.574, 21.679], [8.21, 3.101, 19.36], [9.472, 4.579, 21.678], [2.968, 8.072, 23.264], [5.139, 9.82, 20.091], [8.165, 10.04, 19.917], [9.476, 8.071, 21.68], [6.619, 4.102, 17.374], [2.965, 1.072, 23.261], [6.744, 1.074, 21.876], [9.696, 6.895, 16.438], [0.382, 9.822, 22.159], [5.633, 6.323, 22.163], [4.54, 7.988, 19.391], [8.279, 8.081, 19.708], [9.469, 1.078, 21.676], [1.498, 4.574, 21.874], [9.509, 9.826, 23.627], [9.507, 2.826, 23.629], [4.021, 4.662, 18.031], [9.511, 6.323, 23.635], [1.746, 10.098, 16.312], [6.62, 8.289, 18.647], [1.127, 8.034, 19.121], [6.714, 4.47, 19.264], [6.748, 4.575, 21.873], [0.57, 9.813, 19.905], [9.899, 0.934, 17.907], [2.974, 6.28, 15.947], [4.219, 1.073, 21.679], [7.07, 6.323, 23.692], [4.26, 9.824, 23.637], [9.53, 7.996, 18.236], [4.655, 1.159, 19.43], [8.214, 1.074, 23.261], [2.916, 1.584, 18.748], [4.26, 6.321, 23.632], [8.219, 8.073, 23.263], [1.503, 8.073, 21.873], [2.965, 4.571, 23.263], [7.066, 2.825, 23.69], [6.75, 8.072, 21.875], [5.629, 2.825, 22.163], [7.069, 9.822, 23.69], [9.107, 1.276, 19.636], [9.158, 2.423, 15.336], [5.631, 9.822, 22.164], [5.426, 2.934, 20.039], [1.176, 7.585, 17.164], [0.38, 2.824, 22.16], [8.84, 5.134, 13.231], [8.217, 4.574, 23.262], [1.494, 1.073, 21.872], [9.99, 4.606, 19.359], [0.382, 6.324, 22.163], [2.827, 6.816, 19.686], [1.349, 0.804, 17.777], [4.225, 8.079, 21.682], [4.256, 2.823, 23.631], [6.215, 4.056, 14.641], [0.715, 1.363, 13.911], [5.189, 5.543, 16.327], [0.773, 9.641, 14.363], [3.732, 3.905, 15.363], [7.398, 10.359, 15.705], [1.574, 4.399, 18.946], [7.161, 2.381, 16.019], [2.933, 9.074, 18.52], [10.101, 1.115, 11.912], [7.126, 8.658, 13.792], [0.6, 9.441, 12.174], [10.452, 3.076, 11.049], [3.037, 6.364, 13.812], [2.53, 8.367, 14.377], [5.335, 10.134, 13.614], [7.783, 6.574, 15.922], [7.147, 6.338, 13.895], [1.972, 4.482, 16.77], [5.35, 1.697, 14.789]]}, "structure_after_r2SCAN": {"cell_angstrom": [10.5, 10.5, 29.0], "elements": "O Si O Si O O O Si Si Si Si O O O O O O O Si O O O O O O O O Si Si O O O Si Si Si Si O O O O O Si O Si Si O O Si O O O Si Si Si O O Si O O O O O O O O O O Si Si O O Si O O O O Hf O Hf O Hf O O O O O O O Hf O O O O Hf O Hf Hf Hf Hf Hf O O O O O O O O Hf Hf O O O O O O O O Hf Hf O O Hf O Hf O O Hf O Hf O Hf O O Hf O Hf O Hf Hf O Hf O O O O Y Y O O O Y O Y O O O Gd O Gd O Gd Gd O", "tags": "11100011011101111000110011011101001011001111000111100000000100000100000112211211111112122112122122112222121111211122211212222222211211212212112211111111111111111111", "positions_angstrom": [[0.308, 4.043, 14.302], [-0.096, 2.573, 14.931], [5.562, 3.649, 10.853], [8.991, 2.382, 6.41], [5.299, 9.043, 7.31], [9.316, 6.219, 5.324], [4.447, 8.91, 12.026], [4.588, 2.479, 11.534], [4.609, 7.704, 7.893], [0.393, 4.584, 10.613], [4.519, 3.346, 14.288], [1.838, 10.41, 10.265], [9.418, 9.768, 7.672], [0.066, 6.5, 14.504], [7.0, 5.552, 9.814], [2.419, 7.8, 10.936], [4.336, 5.315, 9.341], [3.86, 3.095, 8.198], [1.38, 1.75, 6.77], [6.755, 5.609, 5.317], [0.659, 5.432, 12.055], [4.64, 7.938, 9.466], [10.026, 8.776, 5.324], [5.055, 3.831, 6.058], [3.92, 3.314, 12.759], [8.766, 0.874, 10.049], [8.08, 2.36, 7.764], [4.125, 7.8, 10.987], [10.169, 5.314, 13.442], [9.175, 8.812, 15.168], [10.437, 7.407, 7.522], [4.762, 6.696, 14.208], [5.292, 5.45, 5.991], [2.692, 6.386, 6.342], [2.731, 0.994, 9.491], [8.342, 5.941, 8.95], [4.959, 6.366, 11.454], [9.71, 5.431, 9.729], [0.071, 2.704, 6.683], [8.96, 0.892, 5.706], [1.852, 4.478, 9.774], [1.257, 8.994, 10.824], [4.345, 9.723, 15.729], [8.01, 9.621, 14.365], [9.948, 10.167, 6.174], [8.339, 5.241, 7.51], [8.464, 3.611, 5.492], [7.912, 1.148, 8.82], [5.383, 1.196, 11.976], [8.768, 0.113, 13.361], [3.329, 2.084, 10.522], [4.161, 2.634, 6.676], [5.199, 0.071, 7.825], [8.218, 5.172, 5.89], [0.951, 0.298, 6.171], [2.693, 2.35, 6.004], [10.4, 7.28, 5.891], [2.547, 5.174, 7.435], [3.906, 0.121, 8.803], [0.047, 8.57, 9.796], [8.208, 7.57, 8.791], [5.4, 6.366, 7.358], [3.919, 6.022, 5.307], [6.625, 0.3, 8.532], [1.715, 1.569, 8.333], [0.824, 2.51, 16.314], [4.995, 1.237, 6.698], [9.597, 8.398, 8.522], [3.162, 4.442, 8.762], [3.12, 7.67, 7.236], [1.366, 6.71, 5.49], [5.535, 5.2, 10.405], [5.07, 6.155, 19.841], [1.492, 9.878, 23.491], [1.492, 6.38, 23.496], [5.658, 0.892, 17.724], [2.944, 4.95, 19.577], [1.49, 2.878, 23.492], [2.722, 8.469, 16.334], [-0.101, 6.476, 19.908], [5.857, 9.577, 16.952], [9.761, 5.213, 17.221], [-0.219, 2.746, 19.881], [7.85, 5.921, 19.358], [4.485, 7.768, 17.227], [3.897, 4.63, 21.482], [7.883, 3.191, 19.189], [9.146, 4.636, 21.481], [2.642, 8.129, 23.067], [4.824, 9.882, 19.902], [7.85, 10.102, 19.747], [9.15, 8.128, 21.482], [6.282, 4.231, 17.248], [2.639, 1.128, 23.064], [6.417, 1.131, 21.678], [9.372, 6.996, 16.316], [0.056, 9.878, 21.962], [5.307, 6.38, 21.966], [4.233, 8.036, 19.257], [8.003, 8.146, 19.561], [9.143, 1.135, 21.479], [1.172, 4.63, 21.677], [9.183, 9.882, 23.43], [9.181, 2.883, 23.432], [3.647, 4.771, 17.828], [9.184, 6.38, 23.438], [1.408, 10.21, 16.313], [6.334, 8.331, 18.54], [0.832, 8.09, 18.973], [6.409, 4.563, 19.138], [6.421, 4.631, 21.676], [0.243, 9.854, 19.754], [9.523, 1.015, 17.744], [2.735, 6.484, 15.83], [3.893, 1.13, 21.482], [6.744, 6.38, 23.495], [3.934, 9.881, 23.44], [9.21, 8.082, 18.054], [4.37, 1.227, 19.274], [7.888, 1.13, 23.064], [2.637, 1.643, 18.602], [3.934, 6.378, 23.435], [7.893, 8.129, 23.066], [1.176, 8.129, 21.676], [2.639, 4.628, 23.066], [6.74, 2.882, 23.493], [6.424, 8.129, 21.678], [5.303, 2.881, 21.966], [6.742, 9.879, 23.492], [8.734, 1.353, 19.466], [8.831, 2.503, 15.191], [5.304, 9.879, 21.967], [5.108, 3.009, 19.858], [0.881, 7.608, 17.027], [0.054, 2.88, 21.963], [8.648, 5.281, 13.016], [7.891, 4.63, 23.065], [1.168, 1.129, 21.675], [9.663, 4.672, 19.189], [0.056, 6.381, 21.966], [2.513, 6.849, 19.55], [0.982, 0.99, 17.685], [3.898, 8.136, 21.485], [3.93, 2.88, 23.434], [5.927, 4.199, 14.521], [0.496, 1.465, 13.881], [4.895, 5.71, 16.189], [0.496, 9.758, 14.35], [3.388, 4.147, 15.113], [7.039, 10.384, 15.489], [1.222, 4.491, 18.789], [6.841, 2.503, 15.953], [2.632, 9.076, 18.422], [9.998, 1.176, 11.89], [6.925, 8.721, 13.569], [0.526, 9.518, 12.143], [10.41, 3.113, 11.004], [2.715, 6.528, 13.692], [2.294, 8.574, 14.306], [5.102, 10.214, 13.632], [7.477, 6.695, 15.75], [6.84, 6.423, 13.677], [1.611, 4.709, 16.596], [5.001, 1.865, 14.762]]}, "run_times": ["melt and quench of 2 cells with the learned potential PET-MAD, 64 runs (164 atoms): 1,919 to 4,267 s each on 4 vCPUs (AMD EPYC, Intel Xeon).", "r²SCAN relaxation in VASP, 128 runs (164 atoms): 941 to 3,904 s each on 16 vCPUs (AMD EPYC, Intel Xeon).", "HSE06 single point in VASP, 4 runs (164 atoms): 1,253 to 2,311 s each on 16 vCPUs (AMD EPYC, Intel Xeon)."]}